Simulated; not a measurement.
{"formula": "Rb2CoS2", "space_group": "Ibam", "property": "lattice thermal conductivity", "of": {"temperature_K": 300}, "method": {"name": "the phonons' Boltzmann equation with three-phonon, four-phonon and isotope scattering but none by spins, and wave-like tunnelling between branches, on forces from r²SCAN+rVV10", "program": "The DFT code, phono3py 4.13 and FourPhonon 1.3, with our own scripts for the force constants", "known_error": "In our test of r²SCAN near 300 K on 44 crystals that are bonded in three dimensions, it lay typically 13% above single crystals' measured values and 50% above polycrystals', and one in ten was off by a factor of 2. None of those was a metal or a magnet, or held hydrogen."}, "notes": ["The crystal is taken as perfectly ordered, and any mixing of its elements on one kind of site, as in a solid solution, would usually lower the conductivity, and greatly if their masses differ widely.", "The conductivity is a mean over directions, for the perfect lattice as it is at 0 K, whether or not that survives to this temperature.", "The force constants were fitted to the forces in 128 randomly displaced supercells, with Born charges found by perturbation theory with PBEsol+U, on the crystal as relaxed in that, with a U of 3.32 eV on Co.", "The forces are those of the antiferromagnetic state that was calculated, at 0 K. Heat that the spins carry is left out, and so is their scattering of phonons. That scattering would lower the lattice's part, above all where the spins are disordered. In our test at 300 K, MnF₂, MnO and MnTe, and NiO and Fe₂O₃ with a U, came out at 0.7 to 1.4 times their measured conductivities, but Cr₂O₃ at 3.4 times.", "The strongest bonds set the cubic forces' share, which says little of a loosely held atom.", "The carriers' medians are weighted by the heat that each mode carries, and that of the free path needn't be the product of the other two. These medians follow whichever modes still carry the heat, so more scattering can raise them.", "The carriers' speed along a direction is only its part that way, and the figures that name no direction are of the mean.", "Branches are counted from the lowest at each wavevector.", "The phonons' mesh has 990 wavevectors, and a listed mode's share of the heat is that of all its equivalent wavevectors together. The modes nearest Γ also stand for the longer waves that the mesh misses, so their shares, and those of the lowest frequencies, depend on the mesh.", "Tunnelling between branches is in the conductivity, and is left out of the shares of the heat and of the medians.", "The heat capacity and the diffusivity too are the vibrations' alone.", "Wavevectors q are in the reciprocal axes of the conventional cell. After ≡ comes the shortest equivalent one.", "The remaining notes are on the crystal's structure and ground state.", "Without a U, the gap in r²SCAN+rVV10 of a compound with moments on an open d shell can be several times too narrow.", "r²SCAN+rVV10 can choose the wrong magnetic order, or give one to a crystal that really has none."], "values": {"conductivity_W_per_m_K": 1.5, "conductivity_by_axis_W_per_m_K": {"a": 1.3, "b": 0.84, "c": 2.3}, "isotopically_pure_conductivity_W_per_m_K": 1.5, "conductivity_in_100_nm_grains_W_per_m_K": 1.2, "conductivity_by_axis_within_one_100_nm_grain_W_per_m_K": {"a": 1.0, "b": 0.66, "c": 1.8}, "frequency_below_which_heat_is_carried_in_100_nm_grains_cm-1": {"50%": 41, "90%": 121}, "percent_of_heat_by_the_lowest_three_branches_in_100_nm_grains": 70, "lattice_thermal_diffusivity_mm2_per_s": 1.0, "isochoric_heat_capacity_MJ_per_m3_K": 1.42, "heat_carriers": {"median_free_path_nm": 17, "median_speed_km_per_s": 1.8, "median_lifetime_ps": 7.8, "percent_of_heat_capacity_that_carries_half_the_heat": 1.4}, "heat_carriers_along_the_best_direction": {"median_speed_km_per_s": 1.4, "median_lifetime_ps": 6.6, "percent_of_heat_capacity_that_carries_half_the_heat": 1.1}, "heat_carriers_along_the_worst_direction": {"median_speed_km_per_s": 1.3, "median_lifetime_ps": 8.2, "percent_of_heat_capacity_that_carries_half_the_heat": 0.35}, "frequency_below_which_heat_is_carried_cm-1": {"50%": 34, "90%": 105}, "percent_of_heat_by_frequency_cm-1": {"0 to 20": 19, "20 to 40": 40, "40 to 60": 20, "60 to 80": 8, "80 to 100": 4, "100 to 120": 2, "120 to 140": 2, "140 to 160": 2, "over 160": 4}, "percent_of_heat_by_branch": {"1": 26, "2": 27, "3": 23, "4": 2, "5": 1, "6": 1, "7 to 30": 19}, "modes_that_carry_the_most_heat": [{"branch": 3, "at": "q = (1/9, 1/5, 1/11)", "equivalent_wavevectors": 8, "frequency_cm-1": 30, "speed_km_per_s": 3.3, "lifetime_ps": 15, "percent_of_heat": 2.2}, {"branch": 3, "at": "q = (0, 0, 1/11)", "equivalent_wavevectors": 2, "frequency_cm-1": 21, "speed_km_per_s": 4.2, "lifetime_ps": 30, "percent_of_heat": 2.1}, {"branch": 3, "at": "q = (0, 1/5, 1/11)", "equivalent_wavevectors": 4, "frequency_cm-1": 23, "speed_km_per_s": 3.3, "lifetime_ps": 26, "percent_of_heat": 2.0}, {"branch": 3, "at": "q = (1/9, 0, 1/11)", "equivalent_wavevectors": 4, "frequency_cm-1": 27, "speed_km_per_s": 3.8, "lifetime_ps": 18, "percent_of_heat": 1.9}, {"branch": 3, "at": "q = (0, 1/5, 0)", "equivalent_wavevectors": 2, "frequency_cm-1": 20, "speed_km_per_s": 3.8, "lifetime_ps": 23, "percent_of_heat": 1.4}, {"branch": 3, "at": "q = (1/9, 0, 0)", "equivalent_wavevectors": 2, "frequency_cm-1": 19, "speed_km_per_s": 3.4, "lifetime_ps": 26, "percent_of_heat": 1.4}, {"branch": 3, "at": "q = (1/9, 1/5, 0)", "equivalent_wavevectors": 4, "frequency_cm-1": 25, "speed_km_per_s": 3.2, "lifetime_ps": 17, "percent_of_heat": 1.3}, {"branch": 2, "at": "q = (0, 2/5, 1/11)", "equivalent_wavevectors": 4, "frequency_cm-1": 22, "speed_km_per_s": 3.5, "lifetime_ps": 18, "percent_of_heat": 1.3}], "heat_capacity_weighted_anharmonic_linewidth_percent_of_frequency": 3.0, "cubic_forces_at_classical_thermal_displacements_percent_of_harmonic": 26, "four_phonon_percent_of_heat_carrying_phonons_scattering": 10, "tunnelling_percent_of_conductivity": 8}, "structure": {"cell": {"a": 6.887, "b": 13.056, "c": 6.135}, "sites": [["Rb", "8j", 0.1609, 0.352, 0], ["Co", "4a", 0, 0, 0.25], ["S", "8j", 0.175, 0.0966, 0]], "relaxed_in": "r²SCAN+rVV10", "starting_structure": "a calculated one from the Materials Project"}, "ground_state": {"method": "r²SCAN+rVV10", "program": "dft", "energy_above_hull_meV_per_atom": 0, "magnetic_order": "antiferromagnetic"}, "notes_on_the_results": {"notes": ["The conductivity would be 11% higher without four-phonon scattering, and 1% lower in the relaxation-time approximation.", "Our own correction for the longest sound waves, which phono3py's mesh samples poorly, gives 9% of the conductivity.", "The grains' walls are taken to scatter every phonon. The conductivity in grains includes 0.12 W/(m K) of tunnelling, which was calculated again with the walls' scattering added to the modes' widths. The values by axis within one grain include tunnelling.", "Tunnelling isn't calculated again for the mean values without four-phonon scattering and with one isotope of each element, but is held at 0.12 W/(m K).", "By the fitted force constants, the lowest optical mode at Γ is 64 cm⁻¹, moving the atoms mostly along b, with 88% of its kinetic energy on Rb; and the lowest mode of the waves that double the cell, at the zone-boundary point q = (0, 0, 1) ≡ (0, 1, 0), is 16 cm⁻¹, moving the atoms mostly along c, with 54% of its kinetic energy on Rb, 24% on S and 22% on Co. Under 40 cm⁻¹ the fit can be off by tens of cm⁻¹, and can hide a weak instability. A mode can be low because its atoms are heavy, so these shares needn't show which atom is held most loosely.", "A separate calculation of its harmonic spectrum, by frozen waves, found no imaginary mode at its own wavevectors."]}, "run_times": {"this_property": ["Drawing of randomly displaced supercells: 1 s on 4 vCPUs (AMD EPYC).", "r²SCAN+rVV10 single point, 132 runs (spin-polarised): from 9 s (30 atoms, 6 k-points) to 51 s (50 atoms, 12 k-points) on 16 vCPUs (AMD EPYC), summing to 53 min.", "PBEsol+U single point, 5 runs (10 atoms, spin-polarised): from 8 s (32 k-points) to 20 s (147 k-points) on 4 vCPUs (AMD EPYC), summing to 55 s.", "PBEsol+U search for the lowest filling of the orbitals, 2 runs (10 atoms, 16 k-points, spin-polarised, light settings): 7 to 16 s each on 4 vCPUs (AMD EPYC).", "PBEsol+U relaxation (10 atoms, 32 k-points, spin-polarised, 4 steps): 17 s on 4 vCPUs (AMD EPYC).", "PBEsol+U single point with band energies, 2 runs (10 atoms, 147 k-points, spin-polarised): 13 s (bands at 62 k-points) and 18 s (bands at 65 k-points) on 16 vCPUs (AMD EPYC).", "PBEsol+U single point with band energies (10 atoms, 147 k-points, bands at 30 k-points, spin-polarised): 46 s on 4 vCPUs (AMD EPYC).", "PBEsol+U DFPT permittivity and Born charges with their ground state (10 atoms, 48 k-points, further k-points of its own for the field's response, spin-polarised): 42 s on 16 vCPUs (AMD EPYC).", "phono3py and FourPhonon, phonon Boltzmann transport with three-phonon scattering and randomly sampled four-phonon processes, after a fit of force constants to given forces (10 atoms, 990 three-phonon q-points): 5.0 min on 16 vCPUs (AMD EPYC).", "Together these used 16 vCPU-hours."]}}